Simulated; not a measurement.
{"formula": "PdAuBi6", "space_group": "R-3", "property": "Mössbauer parameters", "of": {"nucleus": "197Au"}, "method": {"name": "r²SCAN+rVV10", "program": "dft", "known_error": "Those of linear gold(I) were 11 to 38% too small, and those of square-planar gold(III) up to 1.9 mm/s off, most of all where the measured one is near zero."}, "notes": ["Spin–orbit coupling is left out, which can move the gradients at and beside Au and Bi. In our tests it moved some heavy elements' by next to nothing, and Bi's in Bi₂Se₃ by over half.", "The line was fitted to shifts from −1.47 to +2.45 mm/s, so one outside that range may be further off."], "values": {"sites": {"Au": {"isomer_shift_mm_per_s": null, "quadrupole_splitting_mm_per_s": 1.14, "Vzz_1e21_V_per_m2": 10.8, "asymmetry": 0, "Vzz_axis": "along c"}}}, "structure": {"cell": {"a": 7.006, "c": 15.675}, "sites": [["Pd", "3a", 0, 0, 0], ["Au", "3b", 0, 0, 0.5], ["Bi", "18f", 0.0104, 0.2917, 0.7489]], "relaxed_in": "r²SCAN+rVV10", "starting_structure": "a calculated one from the Alexandria database"}, "ground_state": {"method": "r²SCAN+rVV10", "program": "dft", "energy_above_hull_meV_per_atom": 64, "magnetic_order": "none"}, "notes_on_the_results": {"notes": ["The parameters are for atoms at rest. Velocities are for the γ ray of 77.3 keV. The splitting has the sign of eQVzz, for the ground level's tabulated quadrupole moment Q of +547 mb (Stone, IAEA, INDC(NDS)-0833, 2021).", "At Au the isomer shift comes out as +3.31 mm/s.", "By Löwdin's projections in the DFT code, Au's d orbitals hold 9.62 electrons, and dxy + dx²−y² − (dxz + dyz)/2 − dz² is −0.06, with z along the axis of Vzz. These counts move charge from anions to cations, so they compare only between sites with like neighbours, and to about 0.03 electron. A positive imbalance makes Vzz more positive, but uneven p orbitals, which aren't counted, often outweigh it.", "The isomer shift is against a source in Pt, from the density at the nucleus by a straight line that is fitted to the measured shifts of 12 sites. It misses those by nearly a fifth of their range, so the shift isn't given as a value."]}, "run_times": {"this_property": ["r²SCAN+rVV10 single point with electric field gradients (8 atoms, 13×13×13 k-mesh): 69 s on 16 vCPUs (Intel Xeon).", "r²SCAN+rVV10 single point with electric field gradients on a coarser k-mesh as a check (8 atoms, 10×10×10 k-mesh): 2.2 min on 4 vCPUs (Intel Xeon).", "r²SCAN+rVV10 single point (8 atoms, 448 k-points): 17 s on 16 vCPUs (AMD EPYC).", "Together these used 32 vCPU-minutes."]}}